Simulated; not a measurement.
{"formula": "BaAu2GeSe4", "space_group": "I222", "property": "electric field gradients and quadrupole couplings", "method": {"name": "r²SCAN+rVV10", "program": "dft", "known_error": "These runs use's own PAW data, which differ from the ground state's."}, "notes": ["The gradients are for atoms at rest. Vzz is the tensor's principal value of largest size. A coupling is the size of eQVzz/h, for the isotope's tabulated quadrupole moment Q (Stone, IAEA, INDC(NDS)-0833, 2021).", "Spin–orbit coupling is left out, which can move the gradients at and beside Au. In our tests it moved some heavy elements' by next to nothing, and Bi's in Bi₂Se₃ by over half."], "caution": "Some of these results are doubtful; see the notes after them.", "structure": {"cell": {"a": 6.685, "b": 7.936, "c": 8.295}, "sites": [["Ba", "2a", 0, 0, 0], ["Au", "4j", 0, 0.5, 0.1761], ["Ge", "2c", 0, 0, 0.5], ["Se", "8k", 0.2, 0.1769, 0.6668]], "relaxed_in": "r²SCAN+rVV10", "starting_structure": "a calculated one, made by putting other elements into a structure from the Materials Project or the Crystallography Open Database and relaxing it with the learned potential PET-OMat"}, "values": {"sites": {"Ba": {"Vzz_1e21_V_per_m2": -6.12, "asymmetry": 0.73, "isotope": "137Ba", "quadrupole_coupling_size_MHz": 34.9, "highest_NQR_line_MHz": 19.0}, "Au": {"Vzz_1e21_V_per_m2": -39.3, "asymmetry": 0.08, "Vzz_axis": "towards a neighbouring Se", "isotope": "197Au", "quadrupole_coupling_size_MHz": 519, "highest_NQR_line_MHz": 260}, "Ge": {"Vzz_1e21_V_per_m2": 0.53, "asymmetry": 0.26, "isotope": "73Ge", "quadrupole_coupling_size_MHz": 2.52, "highest_NQR_line_MHz": 0.418}, "Se": {"Vzz_1e21_V_per_m2": -28.8, "asymmetry": 0.87}}}, "ground_state": {"method": "r²SCAN+rVV10", "program": "dft", "energy_above_hull_meV_per_atom": 12, "magnetic_order": "none"}, "notes_on_the_results": {"notes": ["Among the atoms of Au, Vzz lies along 2 different directions.", "By Löwdin's projections in the DFT code, Au's d orbitals hold 9.72 electrons, and dxy + dx²−y² − (dxz + dyz)/2 − dz² is +0.18, with z along the axis of Vzz. These counts move charge from anions to cations, so they compare only between sites with like neighbours, and to about 0.03 electron. A positive imbalance makes Vzz more positive, but uneven p orbitals, which aren't counted, often outweigh it.", "The gradient at Au is less sure than the known error says. Those of linear gold(I) were 11 to 38% too small, and those of square-planar gold(III) up to 1.9 mm/s off, most of all where the measured one is near zero.", "Where the asymmetry is near 1, Vzz's sign and axis say little.", "The remaining notes are on the crystal's structure and ground state.", "At its size, the gap in r²SCAN+rVV10 is typically 20 to 40% too narrow, by our tests, and can be under half the real one."]}, "run_times": {"this_property": ["r²SCAN+rVV10 single point with electric field gradients (8 atoms, 192 k-points): 41 s on 4 vCPUs (Intel Xeon).", "r²SCAN+rVV10 single point (8 atoms, 192 k-points): 30 s on 4 vCPUs (AMD EPYC).", "Together these used 4.7 vCPU-minutes."]}}